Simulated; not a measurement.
{"formula": "CaNi3AgB", "space_group": "P6/mmm", "property": "Bader charges", "method": {"name": "r²SCAN, with Bader's analysis of the density", "program": "our DFT code", "known_error": "In our tests on over 100 crystals, our DFT code's and VASP's mean charges of an element differed by 0.01 e in the median, and by about 0.3 e at most, in perchlorates, where our DFT code's match a calculation with all the electrons."}, "notes": ["A Bader charge is not an oxidation state: in a salt it's usually smaller, and in an alloy it also counts how the atoms share the space.", "Our own script averages the atoms' charges, and gives any maximum of the density on a bond between two like atoms of a non-metal or metalloid to those atoms.", "Electrons between the atoms, as in an electride, count as an atom's unless the density has a maximum there."], "values": {"mean_charges_e": {"Ca": 1.37, "Ni": -0.22, "Ag": -0.42, "B": -0.29}, "mean_basin_volumes_Å3": {"Ca": 12.8, "Ni": 13.9, "Ag": 19.1, "B": 7.8}}, "structure": {"cell": {"a": 5.15, "c": 7.077}, "sites": [["Ca", "1a", 0, 0, 0], ["Ca", "1b", 0, 0, 0.5], ["Ni", "6i", 0.5, 0, 0.3134], ["Ag", "2c", "1/3", "2/3", 0], ["B", "2d", "1/3", "2/3", 0.5]], "relaxed_in": "r²SCAN", "starting_structure": "a calculated one, made by putting other elements into a structure from the Materials Project or the Crystallography Open Database and relaxing it with the learned potential PET-OMat"}, "ground_state": {"method": "r²SCAN", "program": "our DFT code", "energy_above_hull_meV_per_atom": 0, "magnetic_order": "none"}, "run_times": {"this_property": ["Our DFT code, r²SCAN single point with Bader charges (12 atoms, 700 k-points): 43 s on 4 vCPUs (AMD EPYC)."]}}